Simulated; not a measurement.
{"formula": "Cu2HgSnSe2S2", "space_group": "Fmm2", "property": "electronic permittivity and Born charges", "method": {"name": "HSE06 perturbation theory, with the ions held, on the structure from r²SCAN", "program": "dft", "known_error": "In our tests of HSE06 on 19 crystals without moments, the electronic permittivity was typically 2% from the measured one, and at worst 35% too low."}, "notes": ["The indices and the reflectance, at normal incidence, hold well below the gap and above the vibrations, and the polarisability is by Clausius and Mossotti's relation. A single permittivity is a mean over directions, and the single index and the reflectance follow from the mean electronic permittivity. The principal indices are listed lowest first, and the birefringence is their spread.", "Tensors have x along a and y in the plane of a and b, and a Born tensor is that of the atom at its site's listed position, with a row for each direction of the field.", "The structure's stability wasn't tested in HSE06.", "The remaining notes are on the crystal's structure and ground state.", "r²SCAN puts Cu's and Ag's filled d levels too high, so such a compound's gap is typically 0.6 to 1.1 eV too narrow, and can close."], "caution": "Some of these results are doubtful; see the notes after them.", "structure": {"cell": {"a": 8.085, "b": 8.092, "c": 11.226}, "sites": [["Cu", "8b", 0.25, 0.25, 0], ["Hg", "4a", 0, 0, 0.2313], ["Sn", "4a", 0, 0, 0.7334], ["Se", "8c", 0, 0.2435, 0.8793], ["S", "8d", 0.2387, 0, 0.5965]], "relaxed_in": "r²SCAN", "starting_structure": "a calculated one from the Open Quantum Materials Database"}, "values": {"electronic_permittivity": 9.39, "refractive_index": 3.06, "principal_refractive_indices": [2.991, 3.076, 3.124], "birefringence": 0.133, "reflectance_below_the_gap": 0.258, "electronic_polarisability_Å3_per_formula_unit": 32.3, "electronic_permittivity_tensor": [[8.94, 0, 0], [0, 9.46, 0], [0, 0, 9.76]], "born_charges_e": [{"site": "Cu", "mean": 0.99, "tensor": [[1.07, 0.24, 0], [-0.16, 0.93, 0], [0, 0, 0.99]]}, {"site": "Hg", "mean": 2.82, "tensor": [[3.0, 0, 0], [0, 3.03, 0], [0, 0, 2.42]]}, {"site": "Sn", "mean": 3.1, "tensor": [[3.17, 0, 0], [0, 3.15, 0], [0, 0, 2.99]]}, {"site": "Se", "mean": -1.78, "tensor": [[-1.07, 0, 0], [0, -2.56, 0.14], [0, 0.06, -1.72]]}, {"site": "S", "mean": -2.17, "tensor": [[-3.08, 0, 0.01], [0, -1.45, 0], [-0.04, 0, -1.97]]}]}, "ground_state": {"method": "r²SCAN", "program": "dft", "energy_above_hull_meV_per_atom": 25, "magnetic_order": "none"}, "notes_on_the_results": {"notes": ["Where the gap without exact exchange is narrow or closed, as it is here, HSE06's electronic permittivity can be far off.", "Spin–orbit coupling closes the gap in r²SCAN, so these values, which leave it out, may be far off."]}, "run_times": {"this_property": ["HSE06 single point (8 atoms, 4×4×4 k-mesh): 33 s on 16 vCPUs (AMD EPYC).", "HSE06 DFPT permittivity and Born charges with their ground state (8 atoms, 4×4×4 k-mesh, 8×8×8 non-uniform k-mesh for the field's response in a reduced basis, 3×3×3 k-mesh for the exact exchange in that response): 19 min on 32 vCPUs (AMD EPYC).", "Together these used 10 vCPU-hours."]}}